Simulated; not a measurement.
{"formula": "LaMnN3", "space_group": "C2/m", "property": "Bader charges", "method": {"name": "r²SCAN, with Bader's analysis of the density", "program": "our DFT code", "known_error": "In our tests on over 100 crystals, our DFT code's and VASP's mean charges of an element differed by 0.01 e in the median, and by about 0.3 e at most, in perchlorates, where our DFT code's match a calculation with all the electrons."}, "notes": ["Sites are numbered by element in the order of the structure's list, and are given only where an element's atoms differ by 0.05 e or more.", "A Bader charge is not an oxidation state: in a salt it's usually smaller, and in an alloy it also counts how the atoms share the space.", "Our own script averages the atoms' charges, and gives any maximum of the density on a bond between two like atoms of a non-metal or metalloid to those atoms.", "The remaining notes are on the crystal's structure and ground state.", "r²SCAN can choose the wrong magnetic order, or give one to a crystal that really has none."], "caution": "The crystal's structure or ground state is in some doubt; see the notes after the results.", "values": {"mean_charges_e": {"La": 1.92, "Mn": 1.2, "N": -1.04}, "charges_of_unlike_sites_e": {"N1": -1.63, "N2": -0.75}, "mean_basin_volumes_Å3": {"La": 20.1, "Mn": 10.3, "N": 13.5}}, "structure": {"cell": {"a": 11.066, "b": 4.191, "c": 7.062, "beta": 120.02}, "sites": [["La", "4i", 0.2257, 0, 0.2573], ["Mn", "4i", 0.0419, 0, 0.6941], ["N", "4i", 0.1511, 0, 0.5449], ["N", "8j", 0.0845, 0.3508, 0.8814]], "relaxed_in": "r²SCAN", "starting_structure": "a calculated one from the Materials Project"}, "ground_state": {"method": "r²SCAN", "program": "our DFT code", "energy_above_hull_meV_per_atom": 84, "magnetic_order": "antiferromagnetic"}, "notes_on_the_results": {"notes": ["The remaining notes are on the crystal's structure and ground state.", "Without a U, the gap in r²SCAN of a compound with moments on an open d shell can be several times too narrow."]}, "run_times": {"this_property": ["Our DFT code, r²SCAN single point with Bader charges (10 atoms, 288 k-points, spin-polarised): 16 s on 16 vCPUs (AMD EPYC)."]}}